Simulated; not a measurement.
{"film": "amorphous In–Zn oxide (In:Zn = 1:3)", "defect": "an oxygen vacancy", "method": "Plane-wave PAW DFT in VASP 6.6.1, with the potentials In_d, Ga_d_GW, Zn, O and H, at 450 eV, in a periodic amorphous cell of about 72 metal atoms, made self-consistent at the one k-point (¼, ¼, ¼). Each run begins with a rough one in PBEsol, which in a charged cell gives a BRMIX warning, as it starts from neutral atoms. Every run is a single point at a structure that r²SCAN relaxed in our DFT code, in a cell that a learned potential had quenched. A defect's structure is a minimum from a search about one site. It needn't be the lowest there, nor its charge the stable one. The cell has one defect for about 100 O, and a uniform background cancels any charge. Its O are matched to the perfect film's by the least movement, which also names any vacant site, and a distance from the defect is from the nearest of that site and its H. r²SCAN and LAK are meta-GGAs, and HSE06 is a screened hybrid. A quadrupole coupling, as NMR sees it, is C_Q = eQV_zz/h, where V_zz is the largest principal value in size of the electric field gradient at the nucleus, with the atoms at rest and no spin. η is that tensor's asymmetry, from 0 to 1, and near 1 the sign of C_Q means little. Q is 2.85783 for ²H, −25.58 for ¹⁷O, 772 for ¹¹⁵In, 107 for ⁷¹Ga and 122 for ⁶⁷Zn, in mb (Pyykkö, Mol. Phys. 116, 1328, 2018), the last good to 8%. The cores are frozen, so their polarisation is left out. The atoms described are any H, any hydroxyl's O, the nearest metal to any H on metal and, where electrons are trapped, the nearby metal or pair of metals whose spheres gain most s electrons in r²SCAN. Beside an H, those must also match the metals that hold the electrons in our DFT code. If that leaves no O or no metal, the most changed one is added, which is that within 4 Å whose 1s level the defect moves most, up or down. In, Ga and Zn count as bonded to O within 2.65, 2.35 and 2.5 Å, and to H within 2.45, 2.2 and 2.25, and H to O within 1.3.", "film's_making": "The film is modelled by 7 cubic, periodic and stoichiometric cells of 153 atoms, with no surface and no hydrogen of their own. A learned potential cooled each from a melt, at 30 K/ps from 1,900 to 700 K, at no pressure. Most compositions were cooled more slowly, but those like this one then tend to crystallise. 3 more of this film's cells were dropped for beginning to crystallise. r²SCAN relaxed the cells to zero pressure, though a cube keeps a shear stress of about 1 GPa, and aged them: it put a vacancy (neutral, and +2) or a proton at each O, or a hydride beside each metal atom, relaxed, undid that and relaxed again, and kept any form that was over 0.04 eV lower with no O–O or metal–metal bond. A wider search can still find lower ones. A sputtered or ALD film isn't made so, and its structure may differ.", "known_errors": "Against PySCF's r²SCAN with all electrons in 11 small molecules, the gradients at In, Ga and Zn were on average 10 to 12% too small with the usual potentials, and 2 to 4% with semicore ones, which free the next s and p shells. With either they were about 4% too small at O, and 3% too large at H. In four cells of amorphous InGaZnO₄, semicore potentials raised In's by 10%, Ga's by 9% and Zn's by 4%. No value here is corrected for that. In five defects' cells with the usual potentials, a cutoff of 600 eV or four k-points moved an element's in r²SCAN by under 1% on average. No larger cell was tried, and no second code has repeated a film.", "lab_check": "Against seven measured couplings of Zn, Ga and O in crystalline oxides and hydroxides, r²SCAN's median miss was 20%, which misses our bar of 15%, LAK's 20% and HSE06's 18%. r²SCAN's were 20 to 26% too small at three Ga, 43% at the one Zn, and up to 17% too large at three O. With semicore potentials, which we tried afterwards, its median miss was 18%. We found none at In or H, or in a film.", "series": "Quadrupole couplings: oxygen vacancies in amorphous In–Zn oxide (In:Zn = 1:3)", "cell": {"name": "cell 7, site 129", "atoms_with_no_defect": "In18 Zn54 O81", "side_Å": 12.42, "film's_density_g/cm³": 6.03}, "charge": "+2", "metals_about_the_vacant_site_in_the_perfect_film": "InZn3", "atoms_within_4_Å_of_the_defect_or_described_below,_by_their_numbers_in_this_cell,_xyz_in_Å": "the vacant site: 0.00 0.00 0.00; Zn 32: -1.48 -1.41 -0.92; Zn 57: -0.13 0.53 2.35; Zn 36: 1.71 -1.62 -0.60; In 8: -0.36 2.61 -0.27; O 144: -0.05 -2.59 -0.70; O 117: 0.31 2.31 1.78; O 95: 1.97 -0.37 -2.19; O 91: -2.29 1.89 0.11; O 89: 0.77 -1.05 2.69; O 126: -0.26 1.98 -2.31; Zn 59: 0.30 0.18 -3.08; O 151: 3.12 -0.36 0.17; O 141: -0.88 -1.26 -2.79; O 142: 1.94 2.57 -0.33; O 116: -3.13 -0.76 -0.46; Zn 64: 2.88 1.08 -1.18; O 110: -1.88 1.03 2.94; O 79: 1.99 -3.02 0.84; In 7: 2.92 -1.09 2.15", "about_this_form": ["The perfect film here is a lower form of the cell, to which the search for this defect led."], "nuclei": [{"nucleus": "¹⁷O of atom 144", "is": "the most changed O within 4 Å", "neighbours_(and_how_many_O_each_metal_has)": "Zn at 1.86 Å (3 O), Zn at 1.95 Å (4 O), Zn at 2.02 Å (4 O), Zn at 2.12 Å (5 O)", "from_the_defect_Å": 2.69, "in_the_perfect_film": "Zn at 1.95 Å (4 O), Zn at 1.97 Å (4 O), Zn at 2.08 Å (5 O), Zn at 2.12 Å (5 O)", "moved_from_there_Å": 1.05, "in_the_perfect_film_in_r²SCAN": {"C_Q_MHz": -2.24, "η": 0.38}, "C_Q_MHz": {"r²SCAN": 3.39, "LAK": 3.32, "HSE06": 3.44}, "η": {"r²SCAN": 0.76, "LAK": 0.74, "HSE06": 0.77}}, {"nucleus": "⁶⁷Zn of atom 32", "is": "the most changed metal within 4 Å", "neighbours": "O at 1.83, 1.86 and 1.97 Å; nearest metal Zn at 2.91 Å", "from_the_defect_Å": 2.24, "in_the_perfect_film": "O at 1.93, 1.97, 1.97 and 2.04 Å; nearest metal Zn at 2.91 Å", "moved_from_there_Å": 0.3, "in_the_perfect_film_in_r²SCAN": {"C_Q_MHz": 17.4, "η": 0.33}, "C_Q_MHz": {"r²SCAN": 51.7, "LAK": 52.3, "HSE06": 52.8}, "η": {"r²SCAN": 0.63, "LAK": 0.61, "HSE06": 0.69}}], "other_atoms_within_4_Å": {"columns": "the atom (and its neighbours), its distance from the defect in Å, C_Q in MHz in the perfect film in r²SCAN, the same here in r²SCAN, LAK and HSE06, and η here in r²SCAN", "rows": ["Zn 57 (4 O) 2.41 26.0 46.3 47.1 47.1 0.44", "Zn 36 (4 O) 2.43 19.7 44.9 45.8 45.1 0.19", "In 8 (5 O, was 6 O) 2.65 113 140 139 149 0.09", "O 117 (In3Zn, was In3Zn2) 2.93 -1.48 -1.52 -1.45 -1.63 0.63", "O 95 (Zn4) 2.97 -1.04 -1.32 -1.27 -1.42 0.90", "O 91 (In2Zn) 2.97 6.27 5.84 5.40 6.10 0.97", "O 89 (In2Zn2) 2.99 1.60 -2.85 -2.66 -2.98 0.25", "O 126 (InZn3) 3.05 -2.08 3.00 2.82 3.12 0.88", "Zn 59 (4 O) 3.10 23.2 20.4 20.7 -21.4 0.99", "O 151 (InZn3) 3.15 3.44 2.70 2.57 2.86 0.85", "O 141 (Zn4) 3.19 -2.50 3.02 2.94 3.09 0.88", "O 142 (In3Zn) 3.24 -1.62 -2.04 -1.95 -2.08 0.84", "O 116 (In2Zn2) 3.25 -1.96 -2.78 -2.64 -2.85 0.45", "Zn 64 (4 O) 3.30 13.9 -15.6 -15.9 -16.1 0.73", "O 110 (InZn3) 3.64 -3.28 -3.59 -3.43 -3.74 0.86", "O 79 (In2Zn3) 3.71 -2.49 -1.33 -1.31 -1.34 0.15", "In 7 (6 O) 3.78 228 208 205 217 0.43"]}, "run_times": ["r²SCAN ground state, with core levels and field gradients, in VASP, 2 runs (152 to 153 atoms): 430 to 478 s each on 16 vCPUs (Intel Xeon).", "LAK ground state, with core levels and field gradients, in VASP (152 atoms): 674 s on 16 vCPUs (AMD EPYC).", "HSE06 ground state, with core levels and field gradients, in VASP (152 atoms): 1,828 s on 16 vCPUs (AMD EPYC)."]}